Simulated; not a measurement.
{"formula": "Ba12Pd6Sn", "space_group": "Im-3", "property": "magnetic moments under pressure", "method": {"name": "r²SCAN, from cells of slightly less and more volume with the shape and atoms relaxed, at 0 K", "program": "dft", "known_error": "In our tests of r²SCAN on three strongly magnetic metals, the net moment's fall with pressure was within 12% of the measured one in two of them, but three times too small in YFe₂, and in 29 crystals whose d ln m/d ln V was 1 or more, another meta-GGA found no magnetic order in half, and typically differed by a factor of two in the rest."}, "notes": ["The values leave out spin–orbit coupling.", "The remaining notes are on the crystal's structure and ground state.", "r²SCAN can give a metal moments that are too large, or that the real one lacks, and can choose the wrong order."], "caution": "The crystal's structure or ground state is in some doubt; see the notes after the results.", "values": {"log_moment_slope_with_log_volume": 0.29, "hydrostatic_bulk_modulus_GPa": 18.5}, "structure": {"cell": {"a": 11.395}, "sites": [["Ba", "24g", 0, 0.1792, 0.3089], ["Pd", "12e", 0.1205, 0, 0.5], ["Sn", "2a", 0, 0, 0]], "relaxed_in": "r²SCAN", "starting_structure": "a calculated one from the Alexandria database"}, "ground_state": {"method": "r²SCAN", "program": "dft", "energy_above_hull_meV_per_atom": 42, "magnetic_order": "ferromagnetic", "kind_of_order_is_decided_in_this_method": false}, "notes_on_the_results": {"notes": ["With 2% less and more volume (steps of 0.02 in ln V), and the shape and atoms relaxed, in the same magnetic order, the pressure changes by +0.39 and −0.35 GPa, which is a bulk modulus of 18.5 GPa.", "The integral of the spin density's size, which is 0.15 μB per atom, changes by −0.63% when squeezed and by +0.53% when stretched, so d ln m/d ln V is 0.29. The net moment changes by +0.016 and −0.021 μB per formula unit.", "The remaining notes are on the crystal's structure and ground state.", "The magnetic order is undecided, since a rougher run with opposed spins, which are slight within the atomic spheres, ended near or below parallel spins and wasn't followed up.", "In its magnetic order, a distortion strains the crystal by up to 0.3% and shifts atoms by up to 0.03 Å, which is averaged out in the structure that is given."]}, "run_times": {"this_property": ["r²SCAN relaxation in a fixed cell, 5 runs (19 atoms, 5×5×5 k-mesh, spin-polarised): from 88 s (1 step) to 2.8 min (4 steps) on 16 vCPUs (Intel Xeon), summing to 11 min."]}}